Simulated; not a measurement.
{"formula": "Mg3RuRh2Sn3", "space_group": "P-62m", "property": "orbital make-up of the electronic states", "method": {"name": "r²SCAN, with Löwdin's projections of the states", "program": "our DFT code", "known_error": "In our tests on 61 crystals, our DFT code and VASP agreed within 0.05 eV on a centre and 1 point on a share nine times in ten, but another choice of orbitals often changes a share by 10 to 60% of itself, and typically moves a centre by 0.1 eV, or by 0.3 for an early metal's d and 0.7 for a metal's p."}, "notes": ["Our DFT code projects the states on free atoms' orbitals, made orthogonal by Löwdin's method, and our own script averages over energy, so counts and shares are approximate.", "A shell's centre is the mean energy of the middle 80% of its filled states, over all its element's atoms, and its marks are the means around their 10% and 90% points. Its count includes its share of the bonds, so a formally empty shell has one too.", "Energies are from the Fermi level, and states are counted down to −12 eV, or −17 for Sn 5s and Sn 5p. A shell may have gaps between its marks, so its centre is a mean and needn't be a level. Weight in a distant band can pull a mark far out, and the centre too.", "Densities of states are of both spins, and are converged to about 5%, except beside narrow peaks and in dips. Those at the Fermi level are averaged over about 0.1 eV, so beside a steep edge they take in its tail.", "The rest of the states lies in shells that aren't named, such as most elements' outer s, or in no orbital, as between the atoms. Most metals' empty p shells aren't projected on, so their neighbours' counts and shares take in part of that weight.", "These states are calculated without spin–orbit coupling, which would split Sn 5p."], "structure": {"cell": {"a": 7.539, "c": 3.271}, "sites": [["Mg", "3f", 0.3845, 0, 0], ["Ru", "1a", 0, 0, 0], ["Rh", "2d", "1/3", "2/3", 0.5], ["Sn", "3g", 0.7142, 0, 0.5]], "relaxed_in": "r²SCAN", "starting_structure": "a calculated one from the Alexandria database"}, "values": {"filled_shells": {"Ru 4d": {"electrons_per_atom": 7.7, "centre_eV": -2.26, "lower_mark_eV": -4.6, "upper_mark_eV": -0.9}, "Rh 4d": {"electrons_per_atom": 8.7, "centre_eV": -2.15, "lower_mark_eV": -3.7, "upper_mark_eV": -1.0}, "Sn 5s": {"electrons_per_atom": 1.5, "centre_eV": -7.89, "lower_mark_eV": -9.7, "upper_mark_eV": -3.0}, "Sn 5p": {"electrons_per_atom": 3.0, "centre_eV": -3.45, "lower_mark_eV": -6.3, "upper_mark_eV": -0.7}}, "states_at_the_fermi_level_per_eV_per_atom": 0.41, "mean_states_per_eV_per_atom_in_ranges_from_the_fermi_level": {"−1.5 to 0 eV": 0.68, "−0.3 to 0 eV": 0.46, "0 to 0.3 eV": 0.4, "0 to 1.5 eV": 0.37}, "shares_at_the_fermi_level_percent": {"Sn 5p": 32, "Rh 4d": 24, "Ru 4d": 18, "Sn 5s": 4, "the rest": 22}, "states_at_the_fermi_level_per_eV_per_atom_of_its_element": {"Ru 4d": 0.66, "Rh 4d": 0.43, "Sn 5s": 0.054, "Sn 5p": 0.39}}, "ground_state": {"method": "r²SCAN", "program": "our DFT code", "energy_above_hull_meV_per_atom": 52, "magnetic_order": "none"}, "notes_on_the_results": {"notes": ["Within 1.5 eV of the Fermi level the density of states, per eV and atom and averaged over about 0.1 eV, is highest (1.34) at −1.35 eV. Within 1.5 eV of the Fermi level it is lowest (0.22) at +1.30 eV."]}, "run_times": {"this_property": ["Our DFT code, r²SCAN single point with density of states (9 atoms, 396 k-points, 2,000-point k-mesh for the density of states): 21 s on 16 vCPUs (AMD EPYC)."]}}